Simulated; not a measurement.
{"film": "amorphous InGaZnO₄", "defect": "an oxygen vacancy", "method": "Plane-wave PAW DFT in VASP 6.6.1, with the potentials In_d, Ga_d_GW, Zn, O and H, at 450 eV, in a periodic amorphous cell of about 72 metal atoms, made self-consistent at the one k-point (¼, ¼, ¼). Each run begins with a rough one in PBEsol, which in a charged cell gives a BRMIX warning, as it starts from neutral atoms. Every run is a single point at a structure that r²SCAN relaxed in our DFT code, in a cell that a learned potential had quenched. A defect's structure is a minimum from a search about one site. It needn't be the lowest there, nor its charge the stable one. The cell has one defect for about 100 O, and a uniform background cancels any charge. Its O are matched to the perfect film's by the least movement, which also names any vacant site, and a distance from the defect is from the nearest of that site and its H. r²SCAN and LAK are meta-GGAs, and HSE06 is a screened hybrid. A hyperfine coupling, as ESR or ENDOR sees it, is between the cell's one unpaired electron and a nucleus, with the atoms at rest, scalar relativity and no spin–orbit coupling. It has an isotropic (Fermi contact) part and a dipolar one, and its principal values include both. The core's polarisation is included for O, and left out for the metals. The nuclear g-factors are 5.586 for ¹H, −0.758 for ¹⁷O, 1.231 for ¹¹⁵In, 1.344 for ⁶⁹Ga and 0.350 for ⁶⁷Zn, from PySCF's table. An atom's spin is that within its own sphere, so the atoms' spins add up to less than one, and H's small sphere holds only about 37% of a neutral H atom's. The spread is the share of the atoms over which the spin lies, by the participation ratio of their spins' sizes. The pattern's standard deviation is that in field of all the ESR lines together, resolved splittings included, from the couplings of all the cell's In, Ga and H, taken as those isotopes, over all directions, at a g of 2 and in a much greater field. It isn't one line's width, and where one nucleus gives most of it, ESR may see separate lines. In, Ga and Zn count as bonded to O within 2.65, 2.35 and 2.5 Å, and to H within 2.45, 2.2 and 2.25, and H to O within 1.3.", "film's_making": "The film is modelled by 8 cubic, periodic and stoichiometric cells of 168 atoms, with no surface and no hydrogen of their own. A learned potential cooled each from a melt, at 10 K/ps from 1,900 to 700 K, at no pressure. r²SCAN relaxed the cells to zero pressure, though a cube keeps a shear stress of about 1 GPa, and aged them: it put a vacancy (neutral, and +2) or a proton at each O, or a hydride beside each metal atom, relaxed, undid that and relaxed again, and kept any form that was over 0.04 eV lower with no O–O or metal–metal bond. A wider search can still find lower ones. A sputtered or ALD film isn't made so, and its structure may differ.", "known_errors": "Such a form is almost never the stable one, and many sites have none. Of about 2,100, 99% lay over the mean of the two neighbouring charges in HSE06, and a neutral H atom by 1.7 to 3.2 eV. In eight small radicals in r²SCAN, each element's largest principal values were on average within 3% of those of PySCF with all electrons. In another, whose spin lies in a p orbital of O, r²SCAN's isotropic part there was 50% too large, and HSE06's 4%. At a Zn with spin in its d shell, the core's term that is left out can exceed the isotropic coupling. In six defects' cells in r²SCAN, four k-points moved the largest isotropic coupling by at most 3%, though in three the gap closed, so a larger cell, which wasn't tried, might not hold the electron so. LAK's and HSE06's values are at r²SCAN's structure, and would differ at their own. No second code has repeated a film.", "lab_check": "Against the largest principal values at ten nuclei, of interstitial Zn in ZnSe, H in CaF₂, muonium in MgO and the radicals ZnH, GaO and InO, HSE06's median miss was 5%, with eight within 30%, which passes our bars of 15% and three quarters. r²SCAN's was 5%, and LAK's 6%. But the only Ga and In among them, in GaO and InO, were 46 and 68% too small in HSE06, 30 and 44% in r²SCAN, and 10 and 12% in LAK. We found no measured coupling of a vacancy, or in a film.", "series": "Hyperfine couplings: oxygen vacancies in amorphous InGaZnO₄", "cell": {"name": "cell 7, site 124", "atoms_with_no_defect": "In24 Ga24 Zn24 O96", "side_Å": 12.85, "film's_density_g/cm³": 5.84}, "charge": "+1", "metals_about_the_vacant_site_in_the_perfect_film": "InGaZn2", "atoms_within_4_Å_of_the_defect_or_described_below,_by_their_numbers_in_this_cell,_xyz_in_Å": "the vacant site: 0.00 0.00 0.00; Ga 36: 1.13 1.14 -0.95; Zn 64: -1.29 0.94 1.26; O 73: -2.29 -0.55 -0.04; In 16: -1.23 -1.44 -1.64; Zn 60: 2.00 -0.47 1.55; O 110: 2.56 0.42 -0.15; O 91: 1.38 -2.16 0.62; O 123: -1.96 2.04 -0.26; O 111: 0.91 1.06 -2.76; O 80: 0.83 2.97 -0.63; O 116: -1.88 0.38 -2.59; O 151: 0.58 -1.83 -2.61; Zn 65: 2.09 -2.26 -1.25; O 155: 1.96 1.39 2.33; O 81: -1.03 -3.20 -0.46; Ga 25: -3.10 0.77 -1.17; O 89: -2.11 -0.20 2.67; O 133: -0.70 2.48 2.30; Ga 34: -0.01 -3.33 1.04; Zn 63: 0.94 3.02 1.51; O 154: 0.94 -0.89 3.52; In 18: -2.92 -1.91 1.42; Zn 56: -1.06 3.55 -1.19; O 160: -1.12 -2.87 2.42; Ga 43: 1.01 -0.44 -3.83; In 2: -1.26 3.01 4.21", "about_this_form": ["In r²SCAN this form's highest filled level lies over the conduction edge or within 0.6 eV of it, so in a larger cell the band may take its electrons."], "electrons": "one more than O²⁻, OH⁻, H⁻ and H₂ need", "spin's_spread": {"r²SCAN": 0.073, "LAK": 0.065, "HSE06": 0.056}, "atom_with_the_most_spin_in_its_sphere": {"r²SCAN": "Ga 36", "LAK": "Ga 36", "HSE06": "Ga 36"}, "nuclei,_which_are_any_H_and_the_atoms_with_the_most_spin_or_contact_density": [{"nucleus": "⁶⁹Ga of atom 36", "neighbours": "O at 1.79, 1.82 and 1.88 Å; nearest metal Zn at 3.10 Å", "from_the_defect_Å": 1.86, "in_the_perfect_film": "O at 1.83, 1.84, 1.87 and 1.90 Å; nearest metal Zn at 2.89 Å", "moved_from_there_Å": 0.1, "spin_in_s,_p_and_d": {"r²SCAN": "0.057 0.070 0.011", "LAK": "0.061 0.072 0.011", "HSE06": "0.061 0.076 0.014"}, "isotropic_coupling_MHz": {"r²SCAN": 1107, "LAK": 1177, "HSE06": 1164}, "principal_values_MHz": {"r²SCAN": [1057, 1061, 1204], "LAK": [1121, 1124, 1286], "HSE06": [1110, 1113, 1268]}}, {"nucleus": "¹⁷O of atom 110", "neighbours_(and_how_many_O_each_metal_has)": "Ga at 1.79 Å (3 O), Zn at 1.97 Å (5 O), Zn at 2.00 Å (5 O)", "from_the_defect_Å": 2.6, "in_the_perfect_film": "Ga at 1.83 Å (4 O), Zn at 1.94 Å (5 O), Zn at 2.05 Å (6 O), In at 2.61 Å (6 O)", "moved_from_there_Å": 0.31, "spin_in_s,_p_and_d": {"r²SCAN": "0.006 0.054 0.000", "LAK": "0.006 0.060 0.000", "HSE06": "0.007 0.055 0.000"}, "isotropic_coupling_MHz": {"r²SCAN": -53.7, "LAK": -57.6, "HSE06": -58.1}, "principal_values_MHz": {"r²SCAN": [-42.7, -42.8, -75.7], "LAK": [-46.4, -46.5, -79.8], "HSE06": [-46.1, -46.8, -81.4]}}, {"nucleus": "⁶⁷Zn of atom 64", "neighbours": "O at 1.95, 1.99, 1.99 and 2.22 Å; nearest metal Ga at 3.03 Å", "from_the_defect_Å": 2.03, "in_the_perfect_film": "O at 1.95, 1.96, 2.00 and 2.01 Å; nearest metal Zn at 2.96 Å", "moved_from_there_Å": 0.13, "spin_in_s,_p_and_d": {"r²SCAN": "0.015 0.014 0.008", "LAK": "0.014 0.015 0.009", "HSE06": "0.017 0.016 0.007"}, "isotropic_coupling_MHz": {"r²SCAN": 68.2, "LAK": 60.1, "HSE06": 73.3}, "principal_values_MHz": {"r²SCAN": [64.4, 65.0, 75.2], "LAK": [55.6, 56.3, 68.4], "HSE06": [69.2, 69.7, 80.9]}}, {"nucleus": "¹⁷O of atom 111", "neighbours_(and_how_many_O_each_metal_has)": "Ga at 1.82 Å (3 O), Ga at 1.84 Å (4 O), Zn at 1.99 Å (4 O)", "from_the_defect_Å": 3.09, "in_the_perfect_film": "Ga at 1.84 Å (4 O), Ga at 1.84 Å (4 O), Zn at 1.98 Å (4 O)", "moved_from_there_Å": 0.08, "spin_in_s,_p_and_d": {"r²SCAN": "0.004 0.032 0.000", "LAK": "0.004 0.035 0.000", "HSE06": "0.005 0.032 0.000"}, "isotropic_coupling_MHz": {"r²SCAN": -38.7, "LAK": -39.8, "HSE06": -40.6}, "principal_values_MHz": {"r²SCAN": [-31.8, -32.2, -52.1], "LAK": [-32.7, -32.9, -53.7], "HSE06": [-33.4, -33.8, -54.6]}}, {"nucleus": "¹¹⁵In of atom 16", "neighbours": "O at 2.09, 2.11, 2.12, 2.13 and 2.15 Å; nearest metal Ga at 2.93 Å", "from_the_defect_Å": 2.5, "in_the_perfect_film": "O at 2.15, 2.16, 2.18, 2.18, 2.22 and 2.24 Å; nearest metal Ga at 2.94 Å", "moved_from_there_Å": 0.29, "spin_in_s,_p_and_d": {"r²SCAN": "0.007 0.003 0.002", "LAK": "0.006 0.002 0.003", "HSE06": "0.008 0.004 0.002"}, "isotropic_coupling_MHz": {"r²SCAN": 212, "LAK": 163, "HSE06": 216}, "principal_values_MHz": {"r²SCAN": [205, 206, 223], "LAK": [156, 157, 175], "HSE06": [209, 209, 231]}}, {"nucleus": "¹¹⁵In of atom 2", "neighbours": "O at 2.06, 2.11, 2.12, 2.22 and 2.51 Å; nearest metal Ga at 2.94 Å", "from_the_defect_Å": 5.33, "in_the_perfect_film": "O at 2.04, 2.11, 2.11, 2.19 and 2.60 Å; nearest metal Ga at 2.95 Å", "moved_from_there_Å": 0.06, "spin_in_s,_p_and_d": {"r²SCAN": "0.005 0.001 0.000", "LAK": "0.005 0.001 0.000", "HSE06": "0.005 0.001 0.000"}, "isotropic_coupling_MHz": {"r²SCAN": 161, "LAK": 128, "HSE06": 135}, "principal_values_MHz": {"r²SCAN": [160, 160, 164], "LAK": [126, 126, 130], "HSE06": [134, 134, 138]}}], "ESR_pattern's_standard_deviation_mT": {"whole": {"r²SCAN": 58.4, "LAK": 55.5, "HSE06": 57.4}, "without_the_nucleus_that_adds_most": {"r²SCAN": 38.0, "LAK": 29.4, "HSE06": 33.6}}, "run_times": ["r²SCAN single point with spin, and hyperfine couplings, in VASP (167 atoms): 2,902 s on 16 vCPUs (AMD EPYC).", "LAK single point with spin, and hyperfine couplings, in VASP (167 atoms): 2,491 s on 16 vCPUs (AMD EPYC).", "HSE06 single point with spin, and hyperfine couplings, in VASP (167 atoms): 3,889 s on 32 vCPUs (AMD EPYC)."]}